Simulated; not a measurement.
{"formula": "Ni8GeSi7", "space_group": "P-1", "property": "surface energy and work function", "of": {"face": "(0 1 0)", "termination": "Ni, with Si at 0.19 Å, Ni at 0.42 Å, Si at 0.54 Å and Ge at 0.73 Å beneath it as cut"}, "method": {"name": "r²SCAN on a slab", "program": "dft", "known_error": "In our r²SCAN tests, work functions were 0.2 eV too low on average and up to 0.7 (37 faces of 16 crystals), and five elements' mean surface energies within 21% of measurement; compounds' are untested."}, "notes": ["The slab has no spin, so any moment that Ni would take up at the face is left out.", "The surface stress is rough: in our test on one face of a metal, it went from 0.8 to 1.9 N/m with the mesh and the thickness.", "The cut breaks 20.5 Ni–Si (2.30 to 2.42 Å), 13.7 Ni–Ni (2.67 to 2.83 Å), 6.8 Ni–Ge (2.32 to 2.42 Å) and 1.7 Si–Si (2.65 Å) bonds per nm², for the two new faces together.", "The slab is bare and stoichiometric. A learned potential (PET-OMat) chose its cut and starting positions, from which r²SCAN relaxed it. A reconstruction may have been missed, and no other thickness was tried."], "values": {"surface_energy_J_per_m2": 1.9, "work_function_eV": 4.79, "tensile_surface_stress_averaged_over_directions_N_per_m": 2.0, "outer_atoms_move_out_from_slab_middle_A": {"Ni": -0.13}}, "structure": {"cell": {"a": 7.595, "b": 7.601, "c": 8.454, "alpha": 114.23, "beta": 114.23, "gamma": 94.96}, "sites": [["Ni", "2i", 0.0291, 0.3311, 0.3689], ["Ni", "2i", 0.0925, 0.2785, 0.8823], ["Ni", "2i", 0.164, 0.9787, 0.6308], ["Ni", "2i", 0.2211, 0.9097, 0.1235], ["Ni", "2i", 0.2841, 0.593, 0.8788], ["Ni", "2i", 0.343, 0.5288, 0.375], ["Ni", "2i", 0.4124, 0.2215, 0.1267], ["Ni", "2i", 0.4712, 0.161, 0.625], ["Ge", "2i", 0.0529, 0.6401, 0.3746], ["Si", "2i", 0.1126, 0.1919, 0.1249], ["Si", "2i", 0.1389, 0.0536, 0.3737], ["Si", "2i", 0.1954, 0.611, 0.1238], ["Si", "2i", 0.3077, 0.8912, 0.8758], ["Si", "2i", 0.3594, 0.4432, 0.6238], ["Si", "2i", 0.3886, 0.3074, 0.8754], ["Si", "2i", 0.447, 0.8625, 0.6262]], "relaxed_in": "r²SCAN", "starting_structure": "an ordered model of a disordered alloy, made by putting other elements into a structure from the Materials Project or the Crystallography Open Database and relaxing it with the learned potential PET-OMat", "slab": {"atoms": 64, "thickness_A": 13.2, "surface_cell": {"a": 7.6, "b": 8.45, "gamma": 65.8}}}, "ground_state": {"method": "r²SCAN", "program": "dft", "energy_above_hull_meV_per_atom": 12, "magnetic_order": "none"}, "notes_on_the_results": {"notes": ["Another cut of this face gives 1.83 J/m², as the mean of its two sides."]}, "run_times": {"this_property": ["The learned potential PET-OMat, first guess at the structure, which DFT may not use (32 atoms): 11 s on 4 vCPUs (AMD EPYC).", "The learned potential PET-OMat, screening and relaxations of candidate slabs, 4 runs (at most 112 atoms): from 57 s (1 face) to 4.1 min (14 faces) on 16 vCPUs (AMD EPYC), summing to 7.7 min.", "r²SCAN relaxation in a fixed cell, 5 runs (64 atoms, 25 k-points, cell with vacuum): from 73 s (5 steps) to 3.0 min (10 steps) on 16 vCPUs (AMD EPYC), summing to 9.9 min.", "r²SCAN single point, 8 runs: from 2.0 min (64 atoms, 56 k-points, cell with vacuum) to 3.8 min (32 atoms, 640 k-points) on 16 vCPUs (AMD EPYC), summing to 21 min.", "Together these used 10 vCPU-hours.", "These runs were for 5 cuts of its faces together."]}}